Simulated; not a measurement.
{"material": "amorphous Er₂Hf₂O₇ on GaN", "family": "amorphous insulators on GaN and silicon carbide", "design": {"channel": "GaN", "host": "Hf", "guest": "Er", "share": 0.5, "nitrogen": 0}, "what": "one periodic stack of amorphous Er₂Hf₂O₇ and GaN(0001), with two interfaces", "formula": "Er18Ga120Hf18H18N120O72", "method": "Quenched from the melt with the learned potential PET-MAD, and partly relaxed in r²SCAN (our DFT code) with the channel's inner planes held. The barriers use this stack's line-up, HSE06 edges for the channel, and dielectric-dependent PBE0 edges for the vibrating glass. The channel is two mirrored halves, whose backs are capped with hydrogen and face each other across a gap.", "check_against_measurements": {"summary": "Barriers for holes were compared with 18 photoemission values from three groups, mostly of simple oxides on GaN. A change of insulator within one group's values was 0.63 eV off, against 1.03 eV for predicting no change, but among the metal oxides alone it was hardly better than predicting no change. Barriers for electrons failed the same check (1.6 eV off, no better than no change), and oxynitrides, the interface's own dipole and the other properties are unchecked.", "properties": {"barrier for holes": {"bar": "missed, with an error in a change of 0.63 eV, where 0.5 was allowed and predicting no change gives 1.03", "least_change_taken_as_resolved": "0.65 eV"}}, "failed": {"barrier for electrons": "an error in a change of 1.63 eV, against a bar of 0.50 and 1.60 for predicting no change"}}, "caveats": ["The learned potential treated Er as Y. DFT has Er with its 4f shell in the core, so the edges leave out any 4f levels.", "The hybrid's gaps of these glasses can miss those of real films by about 2 eV either way. Silica's is 9.9 eV against a measured 8.9 (Afanas'ev and Stesmans, 2000), and MgO's barriers on GaN are 2.3 eV for holes and 0.1 for electrons, against a measured 1.2 and 2.8 (Supardan and colleagues, 2019)."], "caution": "Some of these results are doubtful; see the notes after them.", "against_photoemission": "This very pair wasn't compared. In the check's HfO₂ on GaN, the barrier for holes is 0.31 eV above the median of 2 series of measurements (whose values span 1.3 eV). This design may miss by another amount.", "quench_ps": 13.8, "barriers_ev": {"electrons": 1.497, "holes": 1.393}, "r2scan_gap_at_one_k_point_ev": 2.12, "largest_force_left_ev_angstrom": 0.095, "structure_from_learned_potential": {"lattice_angstrom": [[9.567, 5.524, 0.0], [-9.567, 5.524, 0.0], [0.0, 0.0, 45.281]], "sites_fractional": [["Ga", 0.9926, 0.4959, 0.6219], ["Ga", 0.1612, 0.8277, 0.62], ["Ga", 0.0007, 0.003, 0.6201], ["Ga", 0.1673, 0.3344, 0.6213], ["Ga", 0.3249, 0.6659, 0.6222], ["Ga", 0.3302, 0.1672, 0.6163], ["Ga", 0.4982, 0.5018, 0.6178], ["Ga", 0.664, 0.8379, 0.6196], ["Ga", 0.4974, 0.0032, 0.6196], ["Ga", 0.6619, 0.3343, 0.6199], ["Ga", 0.831, 0.6701, 0.6219], ["Ga", 0.834, 0.1702, 0.618], ["N", 0.1597, 0.6614, 0.6063], ["N", 0.3281, 0.9959, 0.6054], ["N", 0.1631, 0.1677, 0.6046], ["N", 0.3312, 0.5039, 0.606], ["N", 0.4941, 0.8318, 0.6066], ["N", 0.4986, 0.3351, 0.6042], ["N", 0.6658, 0.6714, 0.6059], ["N", 0.8322, 0.0007, 0.6054], ["N", 0.6654, 0.1702, 0.6051], ["N", 0.8302, 0.5025, 0.607], ["N", 0.998, 0.8336, 0.606], ["N", 0.0007, 0.3369, 0.6057], ["Ga", 0.1658, 0.6655, 0.5629], ["Ga", 0.3325, 0.9986, 0.5622], ["Ga", 0.1654, 0.167, 0.5621], ["Ga", 0.3324, 0.5006, 0.5628], ["Ga", 0.4987, 0.8324, 0.5629], ["Ga", 0.5005, 0.3339, 0.5616], ["Ga", 0.6673, 0.6676, 0.5626], ["Ga", 0.8335, 0.9998, 0.5623], ["Ga", 0.6665, 0.1674, 0.5622], ["Ga", 0.8335, 0.5007, 0.5632], ["Ga", 0.9997, 0.8332, 0.5629], ["Ga", 0.0009, 0.3347, 0.5627], ["N", 0.0, 0.5, 0.5481], ["N", 0.1667, 0.8333, 0.5481], ["N", 0.0, 0.0, 0.5481], ["N", 0.1667, 0.3333, 0.5481], ["N", 0.3333, 0.6667, 0.5481], ["N", 0.3333, 0.1667, 0.5481], ["N", 0.5, 0.5, 0.5481], ["N", 0.6667, 0.8333, 0.5481], ["N", 0.5, 0.0, 0.5481], ["N", 0.6667, 0.3333, 0.5481], ["N", 0.8333, 0.6667, 0.5481], ["N", 0.8333, 0.1667, 0.5481], ["Ga", 0.0, 0.5, 0.5049], ["Ga", 0.1667, 0.8333, 0.5049], ["Ga", 0.0, 0.0, 0.5049], ["Ga", 0.1667, 0.3333, 0.5049], ["Ga", 0.3333, 0.6667, 0.5049], ["Ga", 0.3333, 0.1667, 0.5049], ["Ga", 0.5, 0.5, 0.5049], ["Ga", 0.6667, 0.8333, 0.5049], ["Ga", 0.5, 0.0, 0.5049], ["Ga", 0.6667, 0.3333, 0.5049], ["Ga", 0.8333, 0.6667, 0.5049], ["Ga", 0.8333, 0.1667, 0.5049], ["N", 0.1667, 0.6667, 0.4908], ["N", 0.3333, 1.0, 0.4908], ["N", 0.1667, 0.1667, 0.4908], ["N", 0.3333, 0.5, 0.4908], ["N", 0.5, 0.8333, 0.4908], ["N", 0.5, 0.3333, 0.4908], ["N", 0.6667, 0.6667, 0.4908], ["N", 0.8333, 1.0, 0.4908], ["N", 0.6667, 0.1667, 0.4908], ["N", 0.8333, 0.5, 0.4908], ["N", 0.0, 0.8333, 0.4908], ["N", 1.0, 0.3333, 0.4908], ["Ga", 0.1667, 0.6667, 0.4476], ["Ga", 0.3333, 1.0, 0.4476], ["Ga", 0.1667, 0.1667, 0.4476], ["Ga", 0.3333, 0.5, 0.4476], ["Ga", 0.5, 0.8333, 0.4476], ["Ga", 0.5, 0.3333, 0.4476], ["Ga", 0.6667, 0.6667, 0.4476], ["Ga", 0.8333, 1.0, 0.4476], ["Ga", 0.6667, 0.1667, 0.4476], ["Ga", 0.8333, 0.5, 0.4476], ["Ga", 0.0, 0.8333, 0.4476], ["Ga", 1.0, 0.3333, 0.4476], ["N", 0.0, 0.5, 0.4334], ["N", 0.1667, 0.8333, 0.4334], ["N", 0.0, 0.0, 0.4334], ["N", 0.1667, 0.3333, 0.4334], ["N", 0.3333, 0.6667, 0.4334], ["N", 0.3333, 0.1667, 0.4334], ["N", 0.5, 0.5, 0.4334], ["N", 0.6667, 0.8333, 0.4334], ["N", 0.5, 0.0, 0.4334], ["N", 0.6667, 0.3333, 0.4334], ["N", 0.8333, 0.6667, 0.4334], ["N", 0.8333, 0.1667, 0.4334], ["Ga", 0.0, 0.5, 0.3902], ["Ga", 0.1667, 0.8333, 0.3902], ["Ga", 0.0, 0.0, 0.3902], ["Ga", 0.1667, 0.3333, 0.3902], ["Ga", 0.3333, 0.6667, 0.3902], ["Ga", 0.3333, 0.1667, 0.3902], ["Ga", 0.5, 0.5, 0.3902], ["Ga", 0.6667, 0.8333, 0.3902], ["Ga", 0.5, 0.0, 0.3902], ["Ga", 0.6667, 0.3333, 0.3902], ["Ga", 0.8333, 0.6667, 0.3902], ["Ga", 0.8333, 0.1667, 0.3902], ["N", 0.1667, 0.6667, 0.3761], ["N", 0.3333, 1.0, 0.3761], ["N", 0.1667, 0.1667, 0.3761], ["N", 0.3333, 0.5, 0.3761], ["N", 0.5, 0.8333, 0.3761], ["N", 0.5, 0.3333, 0.3761], ["N", 0.6667, 0.6667, 0.3761], ["N", 0.8333, 1.0, 0.3761], ["N", 0.6667, 0.1667, 0.3761], ["N", 0.8333, 0.5, 0.3761], ["N", 0.0, 0.8333, 0.3761], ["N", 1.0, 0.3333, 0.3761], ["H", 0.3333, 1.0, 0.3535], ["H", 0.1667, 0.1667, 0.3535], ["H", 0.3333, 0.5, 0.3535], ["H", 0.5, 0.8333, 0.3535], ["H", 0.6667, 0.6667, 0.3535], ["H", 0.6667, 0.1667, 0.3535], ["H", 0.8333, 0.5, 0.3535], ["H", 0.0, 0.8333, 0.3535], ["H", 1.0, 0.3333, 0.3535], ["Ga", 0.0038, 0.503, 0.0006], ["Ga", 0.1712, 0.829, 1.0], ["Ga", 0.0079, 0.9965, 0.9993], ["Ga", 0.1655, 0.3285, 0.0014], ["Ga", 0.3361, 0.6608, 0.0012], ["Ga", 0.3397, 0.1688, 0.0006], ["Ga", 0.5052, 0.4985, 0.0001], ["Ga", 0.6732, 0.8315, 0.0025], ["Ga", 0.4985, 0.9914, 0.9983], ["Ga", 0.6712, 0.3303, 0.9995], ["Ga", 0.8346, 0.6624, 0.9999], ["Ga", 0.8367, 0.1614, 0.0018], ["N", 0.1715, 0.6649, 0.0148], ["N", 0.3365, 0.9973, 0.0133], ["N", 0.1707, 0.1646, 0.0147], ["N", 0.3355, 0.4943, 0.0144], ["N", 0.5027, 0.8296, 0.0143], ["N", 0.5069, 0.3336, 0.0145], ["N", 0.6704, 0.6638, 0.0148], ["N", 0.8422, 0.9988, 0.0151], ["N", 0.6656, 0.1588, 0.0131], ["N", 0.835, 0.4975, 0.0145], ["N", 0.0038, 0.8287, 0.0136], ["N", 0.9996, 0.3332, 0.0143], ["Ga", 0.1671, 0.6666, 0.0576], ["Ga", 0.334, 0.9996, 0.0569], ["Ga", 0.1671, 0.1661, 0.0575], ["Ga", 0.3339, 0.4992, 0.0574], ["Ga", 0.5002, 0.8333, 0.0574], ["Ga", 0.5012, 0.3337, 0.0573], ["Ga", 0.6672, 0.6658, 0.0576], ["Ga", 0.8352, 0.0001, 0.0578], ["Ga", 0.6658, 0.1655, 0.0568], ["Ga", 0.8332, 0.4997, 0.0573], ["Ga", 0.0004, 0.8328, 0.057], ["Ga", 0.0, 0.3338, 0.0575], ["N", 0.0, 0.5, 0.0715], ["N", 0.1667, 0.8333, 0.0715], ["N", 0.0, 0.0, 0.0715], ["N", 0.1667, 0.3333, 0.0715], ["N", 0.3333, 0.6667, 0.0715], ["N", 0.3333, 0.1667, 0.0715], ["N", 0.5, 0.5, 0.0715], ["N", 0.6667, 0.8333, 0.0715], ["N", 0.5, 0.0, 0.0715], ["N", 0.6667, 0.3333, 0.0715], ["N", 0.8333, 0.6667, 0.0715], ["N", 0.8333, 0.1667, 0.0715], ["Ga", 0.0, 0.5, 0.1147], ["Ga", 0.1667, 0.8333, 0.1147], ["Ga", 0.0, 0.0, 0.1147], ["Ga", 0.1667, 0.3333, 0.1147], ["Ga", 0.3333, 0.6667, 0.1147], ["Ga", 0.3333, 0.1667, 0.1147], ["Ga", 0.5, 0.5, 0.1147], ["Ga", 0.6667, 0.8333, 0.1147], ["Ga", 0.5, 0.0, 0.1147], ["Ga", 0.6667, 0.3333, 0.1147], ["Ga", 0.8333, 0.6667, 0.1147], ["Ga", 0.8333, 0.1667, 0.1147], ["N", 0.1667, 0.6667, 0.1289], ["N", 0.3333, 1.0, 0.1289], ["N", 0.1667, 0.1667, 0.1289], ["N", 0.3333, 0.5, 0.1289], ["N", 0.5, 0.8333, 0.1289], ["N", 0.5, 0.3333, 0.1289], ["N", 0.6667, 0.6667, 0.1289], ["N", 0.8333, 1.0, 0.1289], ["N", 0.6667, 0.1667, 0.1289], ["N", 0.8333, 0.5, 0.1289], ["N", 0.0, 0.8333, 0.1289], ["N", 1.0, 0.3333, 0.1289], ["Ga", 0.1667, 0.6667, 0.1721], ["Ga", 0.3333, 1.0, 0.1721], ["Ga", 0.1667, 0.1667, 0.1721], ["Ga", 0.3333, 0.5, 0.1721], ["Ga", 0.5, 0.8333, 0.1721], ["Ga", 0.5, 0.3333, 0.1721], ["Ga", 0.6667, 0.6667, 0.1721], ["Ga", 0.8333, 1.0, 0.1721], ["Ga", 0.6667, 0.1667, 0.1721], ["Ga", 0.8333, 0.5, 0.1721], ["Ga", 0.0, 0.8333, 0.1721], ["Ga", 1.0, 0.3333, 0.1721], ["N", 0.0, 0.5, 0.1862], ["N", 0.1667, 0.8333, 0.1862], ["N", 0.0, 0.0, 0.1862], ["N", 0.1667, 0.3333, 0.1862], ["N", 0.3333, 0.6667, 0.1862], ["N", 0.3333, 0.1667, 0.1862], ["N", 0.5, 0.5, 0.1862], ["N", 0.6667, 0.8333, 0.1862], ["N", 0.5, 0.0, 0.1862], ["N", 0.6667, 0.3333, 0.1862], ["N", 0.8333, 0.6667, 0.1862], ["N", 0.8333, 0.1667, 0.1862], ["Ga", 0.0, 0.5, 0.2294], ["Ga", 0.1667, 0.8333, 0.2294], ["Ga", 0.0, 0.0, 0.2294], ["Ga", 0.1667, 0.3333, 0.2294], ["Ga", 0.3333, 0.6667, 0.2294], ["Ga", 0.3333, 0.1667, 0.2294], ["Ga", 0.5, 0.5, 0.2294], ["Ga", 0.6667, 0.8333, 0.2294], ["Ga", 0.5, 0.0, 0.2294], ["Ga", 0.6667, 0.3333, 0.2294], ["Ga", 0.8333, 0.6667, 0.2294], ["Ga", 0.8333, 0.1667, 0.2294], ["N", 0.1667, 0.6667, 0.2436], ["N", 0.3333, 1.0, 0.2436], ["N", 0.1667, 0.1667, 0.2436], ["N", 0.3333, 0.5, 0.2436], ["N", 0.5, 0.8333, 0.2436], ["N", 0.5, 0.3333, 0.2436], ["N", 0.6667, 0.6667, 0.2436], ["N", 0.8333, 1.0, 0.2436], ["N", 0.6667, 0.1667, 0.2436], ["N", 0.8333, 0.5, 0.2436], ["N", 0.0, 0.8333, 0.2436], ["N", 1.0, 0.3333, 0.2436], ["H", 0.3333, 1.0, 0.2661], ["H", 0.1667, 0.1667, 0.2661], ["H", 0.3333, 0.5, 0.2661], ["H", 0.5, 0.8333, 0.2661], ["H", 0.6667, 0.6667, 0.2661], ["H", 0.6667, 0.1667, 0.2661], ["H", 0.8333, 0.5, 0.2661], ["H", 0.0, 0.8333, 0.2661], ["H", 1.0, 0.3333, 0.2661], ["O", 0.1724, 0.8002, 0.9054], ["Er", 0.0136, 0.2668, 0.6919], ["O", 0.0016, 0.5268, 0.9599], ["Hf", 0.9946, 0.6756, 0.9328], ["O", 0.3357, 0.1701, 0.6566], ["O", 0.4954, 0.4937, 0.9044], ["O", 0.4185, 0.5435, 0.848], ["Er", 0.5492, 0.2077, 0.8119], ["O", 0.5183, 0.019, 0.6594], ["O", 0.0453, 0.008, 0.9591], ["O", 0.6467, 0.3468, 0.6611], ["O", 0.4965, 0.1104, 0.7675], ["O", 0.1348, 0.4844, 0.7143], ["O", 0.6157, 0.3809, 0.7171], ["Er", 0.4653, 0.6348, 0.6877], ["O", 0.066, 0.6121, 0.8547], ["O", 0.7002, 0.8461, 0.9625], ["O", 0.4531, 0.4869, 0.7712], ["Hf", 0.5005, 0.7653, 0.8698], ["O", 0.17, 0.3316, 0.6608], ["O", 0.1427, 0.3185, 0.9609], ["O", 0.6997, 0.1416, 0.908], ["O", 0.0928, 0.8786, 0.8459], ["Er", 0.1291, 0.0645, 0.8178], ["O", 0.1625, 0.2852, 0.8304], ["O", 0.9509, 0.3429, 0.8475], ["Er", 0.1783, 0.4889, 0.8606], ["O", 0.8405, 0.1464, 0.9602], ["O", 0.6682, 0.8603, 0.6626], ["Hf", 0.853, 0.4585, 0.8629], ["O", 0.9729, 0.4893, 0.6643], ["O", 0.5285, 0.3932, 0.8286], ["O", 0.664, 0.721, 0.7117], ["O", 0.6902, 0.3286, 0.959], ["O", 0.3948, 0.6679, 0.7347], ["O", 0.5826, 0.8926, 0.7726], ["Hf", 0.2616, 0.4545, 0.7419], ["Hf", 0.8951, 0.8079, 0.8631], ["Er", 0.4378, 0.2674, 0.7501], ["O", 0.9376, 0.5892, 0.7156], ["O", 0.5419, 0.7889, 0.9161], ["Hf", 0.5908, 0.5149, 0.8641], ["O", 0.684, 0.2495, 0.8519], ["Er", 0.2322, 0.0287, 0.9297], ["O", 0.0025, 0.2848, 0.9044], ["O", 0.1523, 0.8042, 0.6612], ["O", 0.3943, 0.0251, 0.8426], ["O", 0.3893, 0.4267, 0.7127], ["Er", 0.9946, 0.7643, 0.7467], ["Hf", 0.0243, 0.1497, 0.9331], ["O", 0.489, 0.9483, 0.9562], ["Hf", 0.134, 0.6471, 0.6898], ["Er", 0.6917, 0.7011, 0.9286], ["O", 0.677, 0.7288, 0.8722], ["Er", 0.4009, 0.8717, 0.7485], ["O", 0.3264, 0.6417, 0.9604], ["O", 0.3441, 0.1581, 0.7124], ["O", 0.4963, 0.4966, 0.6586], ["O", 0.199, 0.8023, 0.723], ["Hf", 0.6724, 0.0382, 0.6826], ["O", 0.0011, 0.9047, 0.7144], ["O", 0.839, 0.1739, 0.6585], ["Er", 0.8549, 0.1216, 0.8697], ["O", 0.4311, 0.1362, 0.9047], ["Hf", 0.8301, 0.8427, 0.6854], ["O", 0.9295, 0.9919, 0.8474], ["Hf", 0.3333, 0.7777, 0.93], ["O", 0.1924, 0.1876, 0.9121], ["O", 0.8218, 0.6898, 0.6621], ["O", 0.8387, 0.6653, 0.9586], ["O", 0.0957, 0.9804, 0.7734], ["O", 0.2816, 0.6025, 0.9019], ["Er", 0.5356, 0.3327, 0.9303], ["O", 0.7934, 0.2518, 0.7109], ["O", 0.3662, 0.1813, 0.9608], ["O", 0.8426, 0.0287, 0.713], ["O", 0.1821, 0.8174, 0.9581], ["O", 0.3032, 0.6644, 0.6643], ["Hf", 0.9712, 0.0326, 0.7484], ["O", 0.9092, 0.7703, 0.9054], ["Er", 0.9821, 0.3119, 0.8003], ["Hf", 0.3559, 0.4054, 0.8104], ["O", 0.8059, 0.6061, 0.8474], ["O", 0.2022, 0.4503, 0.7849], ["O", 0.9018, 0.1141, 0.7788], ["O", 0.3303, 0.7193, 0.844], ["O", 0.8338, 0.8132, 0.7622], ["Hf", 0.7902, 0.417, 0.6949], ["O", 0.632, 0.9628, 0.8598], ["O", 0.5579, 0.9845, 0.7188], ["O", 0.8421, 0.9954, 0.9116], ["O", 0.9286, 0.5132, 0.9044], ["O", 0.7714, 0.278, 0.7904], ["Hf", 0.4637, 0.3288, 0.683], ["O", 0.5142, 0.5067, 0.9592], ["O", 0.0032, 0.995, 0.661], ["O", 0.675, 0.4222, 0.8892], ["Er", 0.6092, 0.7209, 0.7576], ["Hf", 0.6763, 0.9822, 0.9356], ["Er", 0.7085, 0.1157, 0.7559], ["O", 0.4093, 0.881, 0.8897], ["Er", 0.8673, 0.3351, 0.934], ["O", 0.1159, 0.2359, 0.7353], ["Hf", 0.5385, 0.0891, 0.8764], ["Er", 0.319, 0.468, 0.9331], ["O", 0.3334, 0.2196, 0.7966], ["Hf", 0.229, 0.8143, 0.86], ["Er", 0.191, 0.9929, 0.6847]]}, "structure_after_r2scan": {"lattice_angstrom": [[9.567, 5.524, 0.0], [-9.567, 5.524, 0.0], [0.0, 0.0, 45.281]], "sites_fractional": [["Ga", 0.9913, 0.4973, 0.622], ["Ga", 0.1608, 0.8297, 0.6201], ["Ga", 0.9994, 0.003, 0.62], ["Ga", 0.1647, 0.3343, 0.6214], ["Ga", 0.3237, 0.6665, 0.6221], ["Ga", 0.3293, 0.1675, 0.6166], ["Ga", 0.4966, 0.5021, 0.618], ["Ga", 0.6631, 0.8386, 0.6193], ["Ga", 0.4972, 0.0032, 0.6191], ["Ga", 0.6608, 0.3351, 0.6203], ["Ga", 0.8297, 0.6708, 0.6216], ["Ga", 0.833, 0.1715, 0.6183], ["N", 0.1586, 0.6627, 0.6065], ["N", 0.3278, 0.9971, 0.6054], ["N", 0.1624, 0.1683, 0.6048], ["N", 0.3294, 0.5039, 0.6061], ["N", 0.493, 0.8317, 0.6064], ["N", 0.4976, 0.3356, 0.6045], ["N", 0.6644, 0.6715, 0.6059], ["N", 0.8315, 0.0022, 0.6056], ["N", 0.6649, 0.1716, 0.6051], ["N", 0.8288, 0.5029, 0.607], ["N", 0.9972, 0.834, 0.6059], ["N", 0.9993, 0.3382, 0.6058], ["Ga", 0.1656, 0.6656, 0.5631], ["Ga", 0.3324, 0.9989, 0.5623], ["Ga", 0.1654, 0.1671, 0.5622], ["Ga", 0.3321, 0.5006, 0.563], ["Ga", 0.4986, 0.8323, 0.5629], ["Ga", 0.5005, 0.3339, 0.5618], ["Ga", 0.6671, 0.6677, 0.5626], ["Ga", 0.8335, 0.0003, 0.5624], ["Ga", 0.6666, 0.1678, 0.5623], ["Ga", 0.8332, 0.5007, 0.5633], ["Ga", 0.9996, 0.8333, 0.5629], ["Ga", 0.0007, 0.3348, 0.5628], ["N", 0.0, 0.5, 0.5481], ["N", 0.1667, 0.8333, 0.5481], ["N", 0.0, 0.0, 0.5481], ["N", 0.1667, 0.3333, 0.5481], ["N", 0.3333, 0.6667, 0.5481], ["N", 0.3333, 0.1667, 0.5481], ["N", 0.5, 0.5, 0.5481], ["N", 0.6667, 0.8333, 0.5481], ["N", 0.5, 0.0, 0.5481], ["N", 0.6667, 0.3333, 0.5481], ["N", 0.8333, 0.6667, 0.5481], ["N", 0.8333, 0.1667, 0.5481], ["Ga", 0.0, 0.5, 0.5049], ["Ga", 0.1667, 0.8333, 0.5049], ["Ga", 0.0, 0.0, 0.5049], ["Ga", 0.1667, 0.3333, 0.5049], ["Ga", 0.3333, 0.6667, 0.5049], ["Ga", 0.3333, 0.1667, 0.5049], ["Ga", 0.5, 0.5, 0.5049], ["Ga", 0.6667, 0.8333, 0.5049], ["Ga", 0.5, 0.0, 0.5049], ["Ga", 0.6667, 0.3333, 0.5049], ["Ga", 0.8333, 0.6667, 0.5049], ["Ga", 0.8333, 0.1667, 0.5049], ["N", 0.1667, 0.6667, 0.4908], ["N", 0.3333, 1.0, 0.4908], ["N", 0.1667, 0.1667, 0.4908], ["N", 0.3333, 0.5, 0.4908], ["N", 0.5, 0.8333, 0.4908], ["N", 0.5, 0.3333, 0.4908], ["N", 0.6667, 0.6667, 0.4908], ["N", 0.8333, 1.0, 0.4908], ["N", 0.6667, 0.1667, 0.4908], ["N", 0.8333, 0.5, 0.4908], ["N", 0.0, 0.8333, 0.4908], ["N", 1.0, 0.3333, 0.4908], ["Ga", 0.1667, 0.6667, 0.4476], ["Ga", 0.3333, 1.0, 0.4476], ["Ga", 0.1667, 0.1667, 0.4476], ["Ga", 0.3333, 0.5, 0.4476], ["Ga", 0.5, 0.8333, 0.4476], ["Ga", 0.5, 0.3333, 0.4476], ["Ga", 0.6667, 0.6667, 0.4476], ["Ga", 0.8333, 1.0, 0.4476], ["Ga", 0.6667, 0.1667, 0.4476], ["Ga", 0.8333, 0.5, 0.4476], ["Ga", 0.0, 0.8333, 0.4476], ["Ga", 1.0, 0.3333, 0.4476], ["N", 0.0, 0.5, 0.4334], ["N", 0.1667, 0.8333, 0.4334], ["N", 0.0, 0.0, 0.4334], ["N", 0.1667, 0.3333, 0.4334], ["N", 0.3333, 0.6667, 0.4334], ["N", 0.3333, 0.1667, 0.4334], ["N", 0.5, 0.5, 0.4334], ["N", 0.6667, 0.8333, 0.4334], ["N", 0.5, 0.0, 0.4334], ["N", 0.6667, 0.3333, 0.4334], ["N", 0.8333, 0.6667, 0.4334], ["N", 0.8333, 0.1667, 0.4334], ["Ga", 0.0, 0.5, 0.3902], ["Ga", 0.1667, 0.8333, 0.3902], ["Ga", 0.0, 0.0, 0.3902], ["Ga", 0.1667, 0.3333, 0.3902], ["Ga", 0.3333, 0.6667, 0.3902], ["Ga", 0.3333, 0.1667, 0.3902], ["Ga", 0.5, 0.5, 0.3902], ["Ga", 0.6667, 0.8333, 0.3902], ["Ga", 0.5, 0.0, 0.3902], ["Ga", 0.6667, 0.3333, 0.3902], ["Ga", 0.8333, 0.6667, 0.3902], ["Ga", 0.8333, 0.1667, 0.3902], ["N", 0.1667, 0.6667, 0.3761], ["N", 0.3333, 1.0, 0.3761], ["N", 0.1667, 0.1667, 0.3761], ["N", 0.3333, 0.5, 0.3761], ["N", 0.5, 0.8333, 0.3761], ["N", 0.5, 0.3333, 0.3761], ["N", 0.6667, 0.6667, 0.3761], ["N", 0.8333, 1.0, 0.3761], ["N", 0.6667, 0.1667, 0.3761], ["N", 0.8333, 0.5, 0.3761], ["N", 0.0, 0.8333, 0.3761], ["N", 1.0, 0.3333, 0.3761], ["H", 0.3333, 1.0, 0.3535], ["H", 0.1667, 0.1667, 0.3535], ["H", 0.3333, 0.5, 0.3535], ["H", 0.5, 0.8333, 0.3535], ["H", 0.6667, 0.6667, 0.3535], ["H", 0.6667, 0.1667, 0.3535], ["H", 0.8333, 0.5, 0.3535], ["H", 0.0, 0.8333, 0.3535], ["H", 1.0, 0.3333, 0.3535], ["Ga", 0.004, 0.5047, 0.9999], ["Ga", 0.1706, 0.8305, 0.9996], ["Ga", 0.0084, 0.998, 0.9992], ["Ga", 0.1665, 0.3288, 0.9996], ["Ga", 0.3363, 0.6632, 0.0013], ["Ga", 0.3398, 0.1719, 0.9995], ["Ga", 0.5064, 0.5014, 0.9994], ["Ga", 0.6739, 0.8335, 0.002], ["Ga", 0.4986, 0.9934, 0.998], ["Ga", 0.6721, 0.3322, 0.9985], ["Ga", 0.8343, 0.6637, 0.9995], ["Ga", 0.8368, 0.1627, 0.0012], ["N", 0.1714, 0.6666, 0.0146], ["N", 0.3365, 0.9999, 0.0127], ["N", 0.1713, 0.1666, 0.0143], ["N", 0.3355, 0.4955, 0.0137], ["N", 0.5035, 0.8318, 0.0141], ["N", 0.5079, 0.3358, 0.0138], ["N", 0.6709, 0.666, 0.0146], ["N", 0.8427, 0.0004, 0.0148], ["N", 0.6661, 0.1608, 0.0127], ["N", 0.8353, 0.4987, 0.0142], ["N", 0.0034, 0.8295, 0.0135], ["N", 0.0016, 0.3348, 0.0134], ["Ga", 0.1669, 0.6667, 0.0575], ["Ga", 0.3339, 0.0001, 0.0566], ["Ga", 0.1672, 0.1667, 0.0571], ["Ga", 0.3336, 0.4989, 0.0571], ["Ga", 0.5004, 0.8337, 0.0573], ["Ga", 0.5013, 0.3339, 0.0569], ["Ga", 0.6672, 0.666, 0.0575], ["Ga", 0.8353, 0.0003, 0.0576], ["Ga", 0.6659, 0.1658, 0.0566], ["Ga", 0.8331, 0.4998, 0.0571], ["Ga", 0.0002, 0.8328, 0.0569], ["Ga", 0.0006, 0.3341, 0.057], ["N", 0.0, 0.5, 0.0715], ["N", 0.1667, 0.8333, 0.0715], ["N", 0.0, 0.0, 0.0715], ["N", 0.1667, 0.3333, 0.0715], ["N", 0.3333, 0.6667, 0.0715], ["N", 0.3333, 0.1667, 0.0715], ["N", 0.5, 0.5, 0.0715], ["N", 0.6667, 0.8333, 0.0715], ["N", 0.5, 0.0, 0.0715], ["N", 0.6667, 0.3333, 0.0715], ["N", 0.8333, 0.6667, 0.0715], ["N", 0.8333, 0.1667, 0.0715], ["Ga", 0.0, 0.5, 0.1147], ["Ga", 0.1667, 0.8333, 0.1147], ["Ga", 0.0, 0.0, 0.1147], ["Ga", 0.1667, 0.3333, 0.1147], ["Ga", 0.3333, 0.6667, 0.1147], ["Ga", 0.3333, 0.1667, 0.1147], ["Ga", 0.5, 0.5, 0.1147], ["Ga", 0.6667, 0.8333, 0.1147], ["Ga", 0.5, 0.0, 0.1147], ["Ga", 0.6667, 0.3333, 0.1147], ["Ga", 0.8333, 0.6667, 0.1147], ["Ga", 0.8333, 0.1667, 0.1147], ["N", 0.1667, 0.6667, 0.1289], ["N", 0.3333, 1.0, 0.1289], ["N", 0.1667, 0.1667, 0.1289], ["N", 0.3333, 0.5, 0.1289], ["N", 0.5, 0.8333, 0.1289], ["N", 0.5, 0.3333, 0.1289], ["N", 0.6667, 0.6667, 0.1289], ["N", 0.8333, 1.0, 0.1289], ["N", 0.6667, 0.1667, 0.1289], ["N", 0.8333, 0.5, 0.1289], ["N", 0.0, 0.8333, 0.1289], ["N", 1.0, 0.3333, 0.1289], ["Ga", 0.1667, 0.6667, 0.1721], ["Ga", 0.3333, 1.0, 0.1721], ["Ga", 0.1667, 0.1667, 0.1721], ["Ga", 0.3333, 0.5, 0.1721], ["Ga", 0.5, 0.8333, 0.1721], ["Ga", 0.5, 0.3333, 0.1721], ["Ga", 0.6667, 0.6667, 0.1721], ["Ga", 0.8333, 1.0, 0.1721], ["Ga", 0.6667, 0.1667, 0.1721], ["Ga", 0.8333, 0.5, 0.1721], ["Ga", 0.0, 0.8333, 0.1721], ["Ga", 1.0, 0.3333, 0.1721], ["N", 0.0, 0.5, 0.1862], ["N", 0.1667, 0.8333, 0.1862], ["N", 0.0, 0.0, 0.1862], ["N", 0.1667, 0.3333, 0.1862], ["N", 0.3333, 0.6667, 0.1862], ["N", 0.3333, 0.1667, 0.1862], ["N", 0.5, 0.5, 0.1862], ["N", 0.6667, 0.8333, 0.1862], ["N", 0.5, 0.0, 0.1862], ["N", 0.6667, 0.3333, 0.1862], ["N", 0.8333, 0.6667, 0.1862], ["N", 0.8333, 0.1667, 0.1862], ["Ga", 0.0, 0.5, 0.2294], ["Ga", 0.1667, 0.8333, 0.2294], ["Ga", 0.0, 0.0, 0.2294], ["Ga", 0.1667, 0.3333, 0.2294], ["Ga", 0.3333, 0.6667, 0.2294], ["Ga", 0.3333, 0.1667, 0.2294], ["Ga", 0.5, 0.5, 0.2294], ["Ga", 0.6667, 0.8333, 0.2294], ["Ga", 0.5, 0.0, 0.2294], ["Ga", 0.6667, 0.3333, 0.2294], ["Ga", 0.8333, 0.6667, 0.2294], ["Ga", 0.8333, 0.1667, 0.2294], ["N", 0.1667, 0.6667, 0.2436], ["N", 0.3333, 1.0, 0.2436], ["N", 0.1667, 0.1667, 0.2436], ["N", 0.3333, 0.5, 0.2436], ["N", 0.5, 0.8333, 0.2436], ["N", 0.5, 0.3333, 0.2436], ["N", 0.6667, 0.6667, 0.2436], ["N", 0.8333, 1.0, 0.2436], ["N", 0.6667, 0.1667, 0.2436], ["N", 0.8333, 0.5, 0.2436], ["N", 0.0, 0.8333, 0.2436], ["N", 1.0, 0.3333, 0.2436], ["H", 0.3333, 1.0, 0.2661], ["H", 0.1667, 0.1667, 0.2661], ["H", 0.3333, 0.5, 0.2661], ["H", 0.5, 0.8333, 0.2661], ["H", 0.6667, 0.6667, 0.2661], ["H", 0.6667, 0.1667, 0.2661], ["H", 0.8333, 0.5, 0.2661], ["H", 0.0, 0.8333, 0.2661], ["H", 1.0, 0.3333, 0.2661], ["O", 0.1694, 0.8067, 0.9052], ["Er", 0.0092, 0.272, 0.6926], ["O", 0.9997, 0.527, 0.9593], ["Hf", 0.9899, 0.677, 0.9322], ["O", 0.3319, 0.1692, 0.6569], ["O", 0.4827, 0.4899, 0.9037], ["O", 0.4127, 0.5489, 0.8473], ["Er", 0.5443, 0.214, 0.812], ["O", 0.5207, 0.0172, 0.6586], ["O", 0.0462, 0.0091, 0.9592], ["O", 0.6446, 0.3495, 0.6615], ["O", 0.4955, 0.1187, 0.7677], ["O", 0.1324, 0.488, 0.7136], ["O", 0.6094, 0.3792, 0.7177], ["Er", 0.4573, 0.6306, 0.6879], ["O", 0.0643, 0.6204, 0.8541], ["O", 0.6988, 0.8488, 0.9619], ["O", 0.4449, 0.4906, 0.7708], ["Hf", 0.5001, 0.7737, 0.8696], ["O", 0.1595, 0.328, 0.6609], ["O", 0.1537, 0.3183, 0.9584], ["O", 0.7016, 0.1473, 0.9074], ["O", 0.089, 0.8857, 0.8459], ["Er", 0.1254, 0.0703, 0.8182], ["O", 0.1553, 0.2869, 0.8294], ["O", 0.9486, 0.3489, 0.8478], ["Er", 0.1772, 0.5016, 0.8599], ["O", 0.8382, 0.1485, 0.9596], ["O", 0.6693, 0.8626, 0.6619], ["Hf", 0.8502, 0.4662, 0.8627], ["O", 0.9704, 0.495, 0.6645], ["O", 0.5243, 0.3973, 0.8286], ["O", 0.6548, 0.724, 0.7109], ["O", 0.6891, 0.3318, 0.9578], ["O", 0.392, 0.6739, 0.7337], ["O", 0.583, 0.8994, 0.7699], ["Hf", 0.2563, 0.4572, 0.7418], ["Hf", 0.8912, 0.816, 0.8633], ["Er", 0.4329, 0.2686, 0.7501], ["O", 0.9336, 0.5972, 0.7159], ["O", 0.5387, 0.7908, 0.9158], ["Hf", 0.5847, 0.5194, 0.864], ["O", 0.6779, 0.2596, 0.8519], ["Er", 0.2331, 0.029, 0.9298], ["O", 0.0003, 0.2836, 0.9047], ["O", 0.1531, 0.8112, 0.6615], ["O", 0.3947, 0.032, 0.8425], ["O", 0.3851, 0.43, 0.7126], ["Er", 0.9942, 0.7718, 0.7466], ["Hf", 0.0215, 0.1431, 0.9314], ["O", 0.4874, 0.954, 0.9558], ["Hf", 0.1317, 0.6521, 0.6898], ["Er", 0.6908, 0.7056, 0.9285], ["O", 0.6719, 0.7332, 0.8721], ["Er", 0.4028, 0.8787, 0.7466], ["O", 0.3278, 0.6495, 0.9604], ["O", 0.3362, 0.1598, 0.7129], ["O", 0.4901, 0.4958, 0.6587], ["O", 0.1966, 0.8077, 0.7232], ["Hf", 0.6735, 0.0396, 0.6826], ["O", 0.9998, 0.9085, 0.7145], ["O", 0.837, 0.1808, 0.6589], ["Er", 0.8549, 0.1276, 0.87], ["O", 0.431, 0.1453, 0.9049], ["Hf", 0.8267, 0.8422, 0.6855], ["O", 0.9234, 0.9979, 0.8466], ["Hf", 0.3307, 0.7833, 0.9298], ["O", 0.1543, 0.1349, 0.9057], ["O", 0.8186, 0.6906, 0.6618], ["O", 0.8341, 0.6659, 0.9582], ["O", 0.0856, 0.9855, 0.7745], ["O", 0.2764, 0.6069, 0.9018], ["Er", 0.5349, 0.3395, 0.9299], ["O", 0.7981, 0.2613, 0.7121], ["O", 0.3623, 0.1922, 0.9595], ["O", 0.8417, 0.032, 0.7116], ["O", 0.1792, 0.819, 0.9578], ["O", 0.3006, 0.665, 0.6641], ["Hf", 0.9638, 0.036, 0.7482], ["O", 0.9017, 0.7685, 0.9053], ["Er", 0.9763, 0.3119, 0.8007], ["Hf", 0.3496, 0.4077, 0.8101], ["O", 0.8029, 0.6144, 0.847], ["O", 0.1916, 0.4522, 0.7846], ["O", 0.8927, 0.1216, 0.7772], ["O", 0.3272, 0.7271, 0.8444], ["O", 0.827, 0.8149, 0.7599], ["Hf", 0.7875, 0.4215, 0.6957], ["O", 0.6319, 0.9713, 0.8597], ["O", 0.5577, 0.0026, 0.7183], ["O", 0.8347, 0.9934, 0.9105], ["O", 0.9278, 0.5138, 0.9041], ["O", 0.768, 0.2843, 0.7912], ["Hf", 0.4597, 0.3286, 0.6834], ["O", 0.5177, 0.5163, 0.9584], ["O", 0.0007, 0.9922, 0.6608], ["O", 0.6747, 0.4345, 0.8898], ["Er", 0.6041, 0.7251, 0.7564], ["Hf", 0.6746, 0.9859, 0.9352], ["Er", 0.7035, 0.1255, 0.756], ["O", 0.4083, 0.8884, 0.8899], ["Er", 0.8678, 0.337, 0.9335], ["O", 0.1116, 0.2404, 0.7349], ["Hf", 0.5382, 0.0975, 0.8765], ["Er", 0.3251, 0.4859, 0.9337], ["O", 0.3295, 0.2229, 0.7965], ["Hf", 0.2268, 0.8242, 0.8601], ["Er", 0.1847, 0.996, 0.6849]]}, "definitions": "The barrier for holes is the channel's valence edge less the insulator's, and that for electrons is the insulator's conduction edge less the channel's. By our own rule, the glass's valence edge passes over one filled level for every 20 anions, which in oxides usually puts it 0.2 to 0.7 eV under the highest, and with nitrogen can put it further. Its conduction edge passes over up to as many empty levels that are spread over fewer than ten atoms.", "notes_on_the_results": {"known_limit": "Against 12 measured cases on GaN and SiC, ten of this method's conduction edges were within about 0.8 eV, as often high as low. MgO's was about 3 eV too low, and that of an oxide of Al and Ti 1.5 eV too high. So a change in the barrier for electrons between insulators was no better than predicting none. Where our DFT code holds a lanthanide's 4f shell in the core, it uses pslibrary's PAW files with an added f projector. That projector was set by agreement with VASP, so a repeat in VASP isn't wholly independent. "}, "run_times": ["r²SCAN and HSE06 on the channel's crystal in our DFT code (4 atoms): 11 s on 16 vCPUs (Intel Xeon).", "melt, quench and vibrations of the glass with PET-MAD, 6 runs (99 atoms): 1,912 to 2,862 s each on 4 vCPUs (AMD EPYC).", "r²SCAN relaxation of the glass in our DFT code, 6 runs (99 atoms): 216 to 618 s each on 16 vCPUs (AMD EPYC, Intel Xeon).", "levels of the glass in our DFT code, once with HSE06 and twice with dielectric-dependent PBE0, 6 runs (99 atoms): 342 to 665 s each on 16 vCPUs (AMD EPYC, Intel Xeon).", "melt and quench of the insulator on the channel with PET-MAD, 10 runs (276 atoms): 792 to 3,692 s each on 16 vCPUs (AMD EPYC).", "r²SCAN relaxation of the stack in our DFT code, 10 runs (366 atoms): 374 to 838 s each on 16 vCPUs (AMD EPYC, Intel Xeon)."]}